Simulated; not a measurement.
{"formula": "Sr3Rh2Sb4", "space_group": "C2/m", "property": "relaxed structure and formation energy", "method": {"name": "r²SCAN+rVV10", "program": "dft"}, "notes": ["A learned potential took the relaxation's first steps, and DFT finished it. No distortion of lower symmetry was looked for, except any that an order of spins or orbitals brings, so the crystal may be unstable against one.", "The values with spin–orbit coupling rest on a further run, with no atom moved. All the others leave it out.", "The hull is built from a list of measured and predicted phases of these elements, in the same method. Most of those were relaxed by a learned potential and then loosely by DFT, which in a few left the potential's cell as it was.", "In our tests the cohesive energies of 22 transition metals missed by 0.4 eV per atom on average, and a compound carries its elements' errors in proportion.", "The states at the Fermi level are averaged over about 0.1 eV.", "A label such as Sr1 counts that element's sites, in the structure's order.", "The formation energy is relative to fcc Sr (ferromagnetic in r²SCAN+rVV10, unlike the real metal; the moments lower that metal by about 8 meV per Sr atom), fcc Rh and rhombohedral Sb.", "Our list of phases has no other structure of this formula, so none was compared."], "values": {"formation_energy_eV_per_atom": -0.88, "energy_above_hull_meV_per_atom": 84, "cohesive_energy_eV_per_atom": 4.06, "band_gap_eV": 0.0, "states_at_fermi_level_per_eV_per_atom": 0.43, "unenhanced_sommerfeld_coefficient_mJ_per_K2_per_mol_of_atoms": 1.02, "density_g_per_cm3": 6.58, "volume_Å3_per_atom": 26.79, "magnetic_order": "none", "formation_energy_with_spin_orbit_eV_per_atom": -0.878, "band_gap_with_spin_orbit_eV": 0.0, "states_at_fermi_level_with_spin_orbit_per_eV_per_atom": 0.43, "dimensions_of_bonding": 3, "is_polar": false, "nearest_neighbours_Å": {"Rh–Sb": 2.61, "Sr–Rh": 3.23, "Sr–Sb": 3.33}, "neighbours": {"Sr1": "8 Sb (4 at 3.33, 2 at 3.40 and 2 at 3.83 Å) and 4 Sr at 4.15 Å", "Sr2": "4 Rh (1 at 3.23, 2 at 3.41 and 1 at 3.66 Å), 8 Sb at 3.34 to 3.67 Å and 3 Sr (1 at 3.82 and 2 at 4.15 Å)", "Rh": "4 Sb (2 at 2.61, 1 at 2.62 and 1 at 2.67 Å), 2 Rh at 3.11 Å and 4 Sr (1 at 3.23, 2 at 3.41 and 1 at 3.66 Å)", "Sb1": "3 Rh (2 at 2.61 and 1 at 2.62 Å), 6 Sr at 3.40 to 3.67 Å and 1 Sb at 3.55 Å", "Sb2": "1 Rh at 2.67 Å, 2 Sb at 3.21 Å and 6 Sr at 3.33 to 3.83 Å"}, "lowest_mixture_of_other_formulas": [{"formula": "Sr5Sb4", "space_group": "Cmce", "share_of_atoms": 0.5, "formation_energy_eV_per_atom": -1.254, "structure_is_by_analogy": true}, {"formula": "SrRh2Sb2", "space_group": "P4/nmm", "share_of_atoms": 0.278, "formation_energy_eV_per_atom": -0.783, "structure_is_from": "OQMD"}, {"formula": "RhSb", "space_group": "Pnma", "share_of_atoms": 0.222, "formation_energy_eV_per_atom": -0.535, "structure_is_from": "the Materials Project"}], "energy_above_that_mixture_meV_per_atom": 84}, "structure": {"cell": {"a": 11.973, "b": 4.65, "c": 9.047, "beta": 106.83}, "sites": [["Sr", "2a", 0, 0, 0], ["Sr", "4i", 0.383, 0, 0.3048], ["Rh", "4i", 0.2992, 0, 0.614], ["Sb", "4i", 0.1025, 0, 0.3919], ["Sb", "4i", 0.2924, 0, 0.9062]], "relaxed_in": "r²SCAN+rVV10", "before_relaxation": {"source": "a calculated one from the Alexandria database", "space_group": "C2/m", "cell": {"a": 12.01, "b": 4.709, "c": 9.136, "beta": 106.11}, "sites": [["Sr", "2a", 0, 0, 0], ["Sr", "4i", 0.3826, 0, 0.3035], ["Rh", "4i", 0.2991, 0, 0.6126], ["Sb", "4i", 0.1021, 0, 0.3925], ["Sb", "4i", 0.2926, 0, 0.9059]]}}, "notes_on_the_results": {"notes": ["No lower state came from starting with parallel or opposed spins."], "on_the_method": {"known_error": "On compounds with a large volume per atom in our tests, it missed measured formation enthalpies by 0.06 eV per atom and volumes by 1.7% on average. Its competing phases and elements may have used any of our builds. Put on one zero, their energies agreed within 0.13 meV per atom in nine of ten, but about one magnetic run in fifty ended in another state."}}, "run_times": {"relaxation_and_ground_state": ["The learned potential PET-MAD, first guess at the structure, which DFT may not use (9 atoms): 12 s on 4 vCPUs (AMD EPYC).", "r²SCAN+rVV10 single point, 3 runs (9 atoms): from 13 s (162 k-points, light settings) to 17 s (160 k-points, light settings) on 4 vCPUs, summing to 46 s.", "r²SCAN+rVV10 single point, 9 runs: from 9 s (9 atoms, 192 k-points, light settings) to 36 s (18 atoms, 96 k-points, spin-polarised, light settings) on 16 vCPUs, summing to 2.2 min.", "r²SCAN+rVV10 relaxation (9 atoms, 192 k-points, 6 steps): 15 s on 16 vCPUs (AMD EPYC).", "r²SCAN+rVV10 single point with band energies (9 atoms, 200 k-points, bands at 282 k-points): 16 s on 16 vCPUs (AMD EPYC).", "r²SCAN+rVV10 single point with density of states (9 atoms, 100 k-points, 800-point k-mesh for the density of states): 19 s on 16 vCPUs (AMD EPYC).", "r²SCAN+rVV10+SOC single point with density of states (9 atoms, 100 k-points, 800-point k-mesh for the density of states): 49 s on 16 vCPUs (AMD EPYC).", "Together these used 66 vCPU-minutes."]}}